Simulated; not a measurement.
{"formula": "Pb(OH)Br", "space_group": "Pnma", "property": "electronic permittivity and Born charges", "method": {"name": "HSE06 perturbation theory, with the ions held, on the structure from r²SCAN", "program": "dft", "known_error": "In our tests of HSE06 on 19 crystals without moments, the electronic permittivity was typically 2% from the measured one, and at worst 35% too low, but no tested crystal was molecular or hydrogen-bonded."}, "notes": ["Those differ slightly, which adds to the error of any difference between the runs, and can by itself fail a check.", "The indices and the reflectance, at normal incidence, hold well below the gap and above the vibrations, and the polarisability is by Clausius and Mossotti's relation. A single permittivity is a mean over directions, and the single index and the reflectance follow from the mean electronic permittivity. The principal indices are listed lowest first, and the birefringence is their spread.", "Tensors have x along a and y in the plane of a and b, and a Born tensor is that of the atom at its site's listed position, with a row for each direction of the field.", "The structure's stability wasn't tested in HSE06.", "The values leave out spin–orbit coupling.", "The remaining notes are on the crystal's structure and ground state.", "The gap in r²SCAN is typically 20 to 30% too narrow, by our tests.", "With spin–orbit coupling a gap in r²SCAN is usually too narrow, so it needn't be nearer the real one than the gap without."], "caution": "Some of these results are doubtful; see the notes after them.", "structure": {"cell": {"a": 7.447, "b": 4.11, "c": 10.078}, "sites": [["Pb", "4c", 0.1954, 0.25, 0.0822], ["O", "4c", 0.3794, 0.25, 0.4612], ["H", "4c", 0.3018, 0.25, 0.3842], ["Br", "4c", 0.4418, 0.25, 0.8187]], "relaxed_in": "r²SCAN", "starting_structure": "a calculated one from the Materials Project"}, "values": {"electronic_permittivity": 4.47, "refractive_index": 2.11, "principal_refractive_indices": [2.073, 2.13, 2.141], "birefringence": 0.068, "reflectance_below_the_gap": 0.128, "electronic_polarisability_Å3_per_formula_unit": 9.88, "electronic_permittivity_tensor": [[4.3, 0, 0], [0, 4.54, 0], [0, 0, 4.58]], "born_charges_e": [{"site": "Pb", "mean": 3.4, "tensor": [[3.28, 0, 0.06], [0, 3.79, 0], [0.01, 0, 3.13]]}, {"site": "O", "mean": -2.06, "tensor": [[-2.1, 0, 0.41], [0, -2.63, 0], [0.53, 0, -1.44]]}, {"site": "H", "mean": 0.4, "tensor": [[0.39, 0, 0.14], [0, 0.47, 0], [0.11, 0, 0.34]]}, {"site": "Br", "mean": -1.74, "tensor": [[-1.56, 0, -0.02], [0, -1.62, 0], [-0.1, 0, -2.03]]}]}, "ground_state": {"method": "r²SCAN", "program": "dft", "energy_above_hull_meV_per_atom": 0, "magnetic_order": "none"}, "notes_on_the_results": {"notes": ["The field's k-mesh was a little too coarse. So HSE06's response is corrected by two thirds of the change that r²SCAN shows from that mesh to a converged one, since HSE06's electronic permittivity changed by about that share in our tests. Uncorrected, the mean electronic permittivity is 4.35."]}, "run_times": {"this_property": ["HSE06 single point (16 atoms, 8 k-points): 7 s on 16 vCPUs (AMD EPYC).", "HSE06 DFPT permittivity and Born charges with their ground state (16 atoms, 8 k-points): 3.8 min on 16 vCPUs (AMD EPYC).", "r²SCAN DFPT permittivity and Born charges with their ground state (16 atoms, 8 k-points): 1.9 min on 4 vCPUs (Intel Xeon).", "r²SCAN DFPT permittivity and Born charges with their ground state (16 atoms, 36 k-points, further k-points of its own for the field's response): 13 s on 16 vCPUs (AMD EPYC).", "Together these used 73 vCPU-minutes."]}}